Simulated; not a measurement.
{"material": "amorphous SiO₂/largely crystalline HfO₂ with an oxide layer of 50% Ce and 50% Ti", "family": "dipole layers between amorphous silica and largely crystalline hafnia", "design": {"dopant": "Ti", "codopant": "Ce", "share": 50}, "added_cations_1e14_per_cm2": {"Ce": 3.63, "Ti": 3.63}, "method": "Learned potentials made this structure. NEP89 quenched the two films, and PET-MAD relaxed them, and then, with every mass set to 25 u, melted the middle of the stack at 5000 K, held it at 3200 K for 4.5 ps, cooled it to 1400 K in 9 ps and then to 100 K, and relaxed it. r²SCAN at 500 eV (PAW, Γ point, dipole correction) then relaxed it for up to 12 steps, towards 0.12 eV/Å. Atoms tagged 0 stayed where the potentials put them, and those tagged 2 moved as one body. The undoped stacks' and crystalline oxides' values were calculated beforehand in the DFT code, with the same PAW files. A threshold shift is the vacuum step of a blank, which is the same stack with a layer of HfO₂, less this stack's.", "check_against_measurements": "This method missed its check: for six elements, differences between mean shifts were 0.32 V off, where 0.25 was allowed and predicting no change gives 0.44. That supports a large change's direction, and not its size. The other quantities are unchecked. No measured shift was compared for Ce. Measured with Ti alone, in other stacks: about +0.25 V for 1 nm of its oxide (Maeng et al., Applied Physics Letters 96, 082905, 2010).", "limits": "There is no silicon channel, gate metal or fixed charge, and the layer was put at the interface by hand. The potentials have no explicit long-range electrostatics. PET-MAD's energies favour large dipoles more than r²SCAN's do, so it probably exaggerates differences between layers. The slab's free faces can set its gap. The melt's height is fixed by an assumed volume for each oxide, which the added thickness mostly repeats.", "note": "This is one small glass. Its step scatters from glass to glass by 0.6 to 1.2 V, depending on the layer, so only the mean of many is a prediction. A state's shares are as the DFT code divides it among the atoms, and another division would give other shares.", "zero_of_the_shifts": "The blank only adds HfO₂ to HfO₂, which should shift nothing, yet its vacuum step lies 0.26 ± 0.05 V from that of the stack with no layer, for an unknown cause. So the zero of these shifts is unsure by about that much, and those from the blank were mostly more negative than the measured ones.", "threshold_shift_of_all_cells_V": {"mean": -0.348, "standard_error": 0.055, "cells": 124, "mean_from_the_stack_with_no_layer": -0.085}, "r2SCAN": {"vacuum_step_hafnia_less_silica_eV": -2.257, "slab_gap_eV": 1.311, "highest_filled_state_shares": {"O": 0.95, "Si": 0.02, "Hf": 0.01, "Ce": 0.0, "Ti": 0.01}, "lowest_empty_state_shares": {"O": 0.04, "Si": 0.0, "Hf": 0.0, "Ce": 0.95, "Ti": 0.0}, "threshold_shift_V": 0.432, "largest_force_left_eV_per_angstrom": 0.559, "dopants": {"Ce": {"effective_coordination_number": 5.5, "oxygen_bond_angstrom": 2.251, "share_of_its_oxygens_on_Si": 0.26, "share_of_its_oxygens_on_Hf": 0.42}, "Ti": {"effective_coordination_number": 4.25, "oxygen_bond_angstrom": 1.857, "share_of_its_oxygens_on_Si": 0.44, "share_of_its_oxygens_on_Hf": 0.25}}, "Si_O_Si_bridges": 41, "oxygens_on_one_Si": 14, "O_O_bonds": 0}, "structure_from_the_learned_potentials": {"cell_angstrom": [10.5, 10.5, 29.0], "elements": "O Si O O O O O O Si Si O O O Si O O O Si O O Si O O O Si Si O Si Si Si Si O O O O O O Si Si O Si O Si O O O O O Si Si O O O Si O O O Si O O Si O Si O O Si Si O O O O O Hf O O O Hf O O O O O O O O O Hf O Hf O O O O O O O Hf O O O O O Hf O Hf O O O Hf O Hf Hf Hf O O O Hf O Hf Hf O O O Hf Hf O Hf O Hf O O Hf O O O Hf O Hf Hf Hf O Hf O O O Ce Ti Ce O O O O O O O Ti O O Ce Ce O O Ti O O O O Ti", "tags": "110000110001111101010001101100011000100010010101110001001001010101101000212111222211222212122122111221111212222212121111211221222122111112122111111111111111111111111111", "positions_angstrom": [[0.536, 4.406, 11.794], [0.78, 1.143, 9.275], [7.84, 9.416, 5.673], [8.157, 5.403, 7.463], [1.144, 0.239, 5.92], [3.814, 4.537, 5.66], [6.399, 8.919, 10.551], [6.712, 0.888, 9.726], [5.002, 1.686, 6.196], [2.759, 5.348, 6.623], [5.724, 2.92, 5.45], [3.062, 9.846, 12.287], [4.304, 10.303, 9.774], [5.665, 1.187, 16.631], [4.847, 4.354, 12.264], [3.016, 6.122, 11.895], [7.448, 3.324, 8.971], [9.464, 4.666, 11.462], [1.737, 1.59, 8.042], [2.76, 8.238, 10.466], [8.158, 5.497, 5.835], [0.932, 2.723, 5.722], [3.029, 6.828, 6.042], [9.265, 4.899, 9.865], [8.263, 6.703, 13.416], [9.995, 9.21, 8.726], [9.647, 8.778, 10.22], [1.096, 2.878, 11.734], [6.322, 9.556, 6.239], [4.019, 7.942, 6.657], [8.679, 4.283, 8.513], [5.108, 5.688, 10.056], [0.561, 2.023, 13.027], [1.177, 5.092, 6.522], [6.14, 9.698, 7.857], [0.122, 8.522, 5.677], [6.79, 0.411, 17.564], [4.744, 5.787, 8.519], [5.435, 4.437, 5.904], [9.903, 0.354, 8.775], [4.561, 5.82, 11.599], [5.652, 0.36, 5.579], [0.051, 3.935, 6.3], [2.76, 0.936, 14.592], [9.838, 3.474, 7.695], [5.046, 2.849, 10.157], [8.956, 8.503, 7.713], [1.665, 0.145, 10.221], [3.004, 9.808, 10.62], [6.183, 2.306, 9.131], [4.578, 7.365, 8.094], [5.369, 8.294, 5.825], [9.338, 4.465, 5.346], [6.236, 8.447, 12.117], [8.583, 6.984, 5.435], [2.973, 9.179, 6.567], [0.412, 2.306, 10.333], [1.333, 9.26, 6.524], [5.412, 1.902, 7.741], [2.708, 2.905, 11.52], [9.041, 8.372, 6.091], [5.525, 9.512, 13.061], [1.845, 1.586, 6.422], [7.747, 8.156, 12.756], [5.596, 4.886, 7.466], [4.331, 2.944, 11.617], [5.888, 10.014, 9.45], [3.397, 1.702, 6.013], [9.386, 6.967, 14.531], [3.217, 5.222, 8.206], [0.969, 8.95, 8.08], [6.674, 5.241, 5.206], [6.608, 7.731, 23.368], [1.745, 4.175, 18.156], [0.064, 5.992, 23.742], [9.309, 0.996, 18.139], [8.251, 2.628, 17.39], [9.592, 2.501, 20.206], [2.506, 9.488, 23.789], [5.311, 9.48, 23.738], [2.824, 4.233, 21.965], [0.105, 4.244, 21.778], [7.413, 4.892, 16.884], [9.389, 4.145, 18.175], [2.506, 5.983, 23.783], [8.08, 0.734, 21.977], [6.606, 0.732, 23.365], [7.752, 9.485, 23.795], [0.269, 4.178, 19.683], [0.111, 0.735, 21.781], [9.811, 7.433, 18.002], [0.056, 2.496, 23.732], [2.83, 0.733, 21.974], [6.822, 3.092, 14.065], [5.361, 7.725, 21.78], [8.083, 7.738, 21.984], [5.704, 7.787, 19.64], [4.278, 2.407, 20.15], [6.279, 2.687, 16.568], [5.354, 4.23, 21.772], [2.5, 2.488, 23.784], [1.66, 1.152, 17.947], [5.682, 0.732, 19.644], [9.486, 9.498, 19.974], [2.892, 2.578, 18.596], [0.113, 7.749, 21.789], [1.512, 6.146, 19.72], [8.077, 4.239, 21.972], [3.944, 5.982, 22.255], [7.747, 2.485, 23.783], [9.195, 5.988, 22.268], [1.357, 4.237, 23.361], [3.048, 5.849, 18.46], [5.36, 0.727, 21.777], [4.297, 9.635, 19.965], [5.309, 5.976, 23.734], [8.289, 6.028, 18.314], [0.577, 8.052, 12.311], [0.304, 7.761, 19.719], [8.293, 9.54, 18.164], [5.305, 2.483, 23.731], [2.476, 7.626, 14.191], [4.228, 5.887, 20.187], [1.362, 7.738, 23.372], [1.357, 0.737, 23.366], [7.186, 7.778, 18.145], [3.946, 9.484, 22.26], [7.752, 5.981, 23.793], [9.19, 2.488, 22.258], [7.089, 5.899, 14.135], [0.062, 9.496, 23.752], [3.941, 2.484, 22.254], [6.749, 5.821, 19.638], [9.044, 9.332, 16.382], [6.812, 9.604, 19.819], [6.232, 4.588, 15.293], [4.554, 5.669, 15.525], [6.602, 4.232, 23.36], [0.27, 0.862, 19.578], [9.199, 9.488, 22.272], [2.831, 7.736, 21.977], [5.611, 4.155, 19.72], [1.403, 9.686, 16.37], [9.447, 5.958, 20.122], [6.781, 2.562, 19.258], [0.842, 1.073, 15.116], [8.37, 2.376, 13.599], [3.033, 9.497, 17.787], [8.346, 0.717, 12.875], [8.677, 3.423, 12.124], [4.274, 7.543, 18.315], [8.915, 6.01, 12.134], [5.444, 7.036, 12.209], [1.554, 2.499, 20.081], [4.735, 1.696, 12.565], [2.311, 7.802, 12.262], [1.452, 9.365, 19.369], [9.064, 2.352, 15.527], [0.143, 8.15, 15.677], [9.695, 9.71, 12.143], [4.294, 4.189, 18.198], [0.037, 9.905, 14.146], [4.317, 0.313, 13.619], [5.293, 0.645, 15.207], [4.115, 8.836, 16.065], [4.444, 1.127, 17.812], [2.218, 6.985, 16.898], [3.532, 7.214, 15.56]]}, "structure_after_r2SCAN": {"cell_angstrom": [10.5, 10.5, 29.0], "elements": "O Si O O O O O O Si Si O O O Si O O O Si O O Si O O O Si Si O Si Si Si Si O O O O O O Si Si O Si O Si O O O O O Si Si O O O Si O O O Si O O Si O Si O O Si Si O O O O O Hf O O O Hf O O O O O O O O O Hf O Hf O O O O O O O Hf O O O O O Hf O Hf O O O Hf O Hf Hf Hf O O O Hf O Hf Hf O O O Hf Hf O Hf O Hf O O Hf O O O Hf O Hf Hf Hf O Hf O O O Ce Ti Ce O O O O O O O Ti O O Ce Ce O O Ti O O O O Ti", "tags": "110000110001111101010001101100011000100010010101110001001001010101101000212111222211222212122122111221111212222212121111211221222122111112122111111111111111111111111111", "positions_angstrom": [[0.614, 4.572, 11.607], [0.796, 1.15, 9.267], [7.84, 9.416, 5.673], [8.157, 5.403, 7.463], [1.144, 0.239, 5.92], [3.814, 4.537, 5.66], [6.586, 8.755, 10.382], [6.692, 0.86, 9.751], [5.002, 1.686, 6.196], [2.759, 5.348, 6.623], [5.724, 2.92, 5.45], [3.215, 9.481, 12.127], [4.342, 10.12, 9.736], [6.545, 1.166, 16.082], [4.952, 4.312, 12.224], [3.195, 6.068, 11.54], [7.448, 3.324, 8.971], [9.507, 4.706, 11.352], [1.737, 1.59, 8.042], [2.422, 8.223, 10.172], [8.158, 5.497, 5.835], [0.932, 2.723, 5.722], [3.029, 6.828, 6.042], [9.222, 5.069, 9.806], [8.403, 6.694, 13.559], [9.995, 9.21, 8.726], [9.762, 8.725, 10.226], [1.151, 3.026, 11.609], [6.322, 9.556, 6.239], [4.019, 7.942, 6.657], [8.679, 4.283, 8.513], [5.33, 5.683, 9.988], [0.594, 2.285, 12.952], [1.177, 5.092, 6.522], [6.14, 9.698, 7.857], [0.122, 8.522, 5.677], [7.546, 0.224, 16.946], [4.744, 5.787, 8.519], [5.435, 4.437, 5.904], [9.903, 0.354, 8.775], [4.757, 5.758, 11.503], [5.652, 0.36, 5.579], [0.051, 3.935, 6.3], [3.18, 0.888, 14.525], [9.838, 3.474, 7.695], [5.038, 2.878, 10.076], [8.956, 8.503, 7.713], [1.708, 0.206, 10.265], [2.991, 9.707, 10.515], [6.197, 2.285, 9.114], [4.578, 7.365, 8.094], [5.369, 8.294, 5.825], [9.338, 4.465, 5.346], [6.469, 8.34, 11.964], [8.583, 6.984, 5.435], [2.973, 9.179, 6.567], [0.467, 2.37, 10.257], [1.333, 9.26, 6.524], [5.412, 1.902, 7.741], [2.757, 3.003, 11.463], [9.041, 8.372, 6.091], [5.823, 9.558, 12.71], [1.845, 1.586, 6.422], [7.948, 8.085, 12.709], [5.596, 4.886, 7.466], [4.373, 2.926, 11.548], [5.944, 9.944, 9.44], [3.397, 1.702, 6.013], [9.566, 6.875, 14.666], [3.217, 5.222, 8.206], [0.969, 8.95, 8.08], [6.674, 5.241, 5.206], [7.652, 7.912, 22.598], [2.787, 4.323, 17.397], [1.108, 6.173, 22.971], [10.29, 1.03, 17.399], [9.2, 2.817, 17.185], [10.53, 2.715, 19.297], [3.55, 9.67, 23.018], [6.355, 9.661, 22.967], [3.869, 4.414, 21.194], [1.149, 4.425, 21.008], [7.861, 4.81, 17.023], [10.413, 4.489, 17.388], [3.551, 6.164, 23.012], [9.125, 0.915, 21.207], [7.651, 0.913, 22.594], [8.797, 9.666, 23.024], [1.331, 4.417, 18.891], [1.156, 0.916, 21.011], [10.624, 7.768, 17.357], [1.101, 2.677, 22.962], [3.874, 0.914, 21.203], [7.412, 3.474, 13.917], [6.406, 7.906, 21.009], [9.127, 7.919, 21.213], [6.605, 7.973, 18.879], [5.296, 2.647, 19.407], [7.259, 2.589, 16.2], [6.398, 4.411, 21.001], [3.545, 2.669, 23.013], [2.568, 1.316, 17.27], [6.66, 0.777, 18.959], [10.522, 9.68, 19.284], [3.888, 2.713, 17.913], [1.157, 7.93, 21.018], [2.515, 6.301, 18.916], [9.121, 4.42, 21.201], [4.989, 6.164, 21.484], [8.792, 2.666, 23.013], [10.239, 6.169, 21.497], [2.401, 4.418, 22.591], [4.089, 6.007, 17.582], [6.404, 0.908, 21.006], [5.306, 9.736, 19.286], [6.354, 6.157, 22.963], [9.193, 6.238, 17.743], [0.55, 7.86, 12.465], [1.354, 7.948, 18.96], [9.251, 9.578, 17.464], [6.35, 2.664, 22.96], [2.668, 7.288, 13.777], [5.259, 6.026, 19.312], [2.407, 7.919, 22.601], [2.402, 0.918, 22.596], [8.036, 7.881, 17.386], [4.99, 9.665, 21.49], [8.797, 6.162, 23.022], [10.234, 2.67, 21.488], [7.187, 6.152, 14.442], [1.107, 9.677, 22.982], [4.985, 2.665, 21.483], [7.806, 6.123, 19.22], [9.78, 9.552, 15.58], [7.854, 9.684, 19.182], [6.604, 4.534, 15.382], [4.784, 5.645, 15.377], [7.647, 4.414, 22.589], [1.257, 0.986, 18.864], [10.243, 9.67, 21.502], [3.875, 7.917, 21.206], [6.719, 4.36, 18.912], [1.83, 9.685, 16.049], [10.495, 6.17, 19.382], [7.808, 2.61, 18.753], [1.13, 1.087, 14.982], [8.883, 2.522, 13.412], [3.796, 9.7, 16.917], [8.635, 0.792, 12.984], [8.88, 3.278, 11.738], [5.191, 7.805, 17.458], [8.866, 5.786, 12.338], [5.606, 6.965, 12.217], [2.532, 2.693, 19.366], [4.742, 1.612, 12.381], [2.263, 7.616, 11.904], [2.507, 9.566, 18.736], [9.744, 2.547, 15.232], [0.797, 8.115, 14.932], [9.805, 9.761, 12.078], [5.372, 4.238, 17.361], [0.78, 10.057, 13.573], [4.609, 0.191, 13.5], [5.918, 0.805, 14.7], [4.538, 9.014, 14.951], [5.301, 1.182, 17.233], [2.963, 7.331, 16.368], [4.065, 7.265, 14.866]]}, "run_times": ["melt and quench of 2 cells with the learned potential PET-MAD, 64 runs (168 atoms): 2,435 to 5,540 s each on 4 vCPUs (AMD EPYC, Intel Xeon).", "r²SCAN relaxation, 128 runs (168 atoms): 388 to 6,854 s each on 16 vCPUs (AMD EPYC, Intel Xeon).", "HSE06 single point, 3 runs (168 atoms): 588 to 840 s each on 16 vCPUs (AMD EPYC)."]}